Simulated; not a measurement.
{"formula": "As2S3", "space_group": "P2_1/c", "property": "the cohesive energy", "method": {"name": "diffusion Monte Carlo on cohesion, starting from the crystal as relaxed in r²SCAN+rVV10", "program": "QMCPACK 4.4.0; Quantum ESPRESSO 7.5", "as_run": ["QMCPACK calculated the energy by diffusion Monte Carlo, with the nodes of LDA's orbitals, for the structure that r²SCAN+rVV10 relaxed, and moved no atom."], "by_quantity": ["cohesive energy: diffusion Monte Carlo"], "in_general": "Fixed-node diffusion Monte Carlo on LDA's orbitals with ccECP pseudopotentials, extrapolated from two supercells and two time steps, without vibrations or spin–orbit coupling. In our tests this set-up missed twelve simple crystals' measurements without zero-point energy (Goldzak et al., 2022) by 0.05 eV per atom on average and 0.12 at most. r²SCAN's average was 0.06. This set-up missed some compounds of Ti or later groups' metals by up to 0.8. Quantum ESPRESSO gives the crystal's orbitals and size corrections, and QMCPACK its energy. The free atoms are QMCPACK's on PySCF's orbitals, or PySCF's alone for H, Li, Be, Na and Mg. Our own scripts extrapolate the energies.", "caveats": ["The error is that of the walks' statistics and of the extrapolation from two supercells to an endless crystal, with an allowance for the fixed nodes and the pseudopotentials. That allowance, 0.06 eV per atom, mostly cancels between two forms of one formula. But a run scatters by about 0.02, or about its statistical error where that is larger, and such scatter doesn't cancel."]}, "notes": ["QMCPACK calculated the energy by diffusion Monte Carlo, with the nodes of LDA's orbitals, for the structure that r²SCAN+rVV10 relaxed, and moved no atom.", "The error is that of the walks' statistics and of the extrapolation from two supercells to an endless crystal, with an allowance for the fixed nodes and the pseudopotentials. That allowance, 0.06 eV per atom, mostly cancels between two forms of one formula. But a run scatters by about 0.02, or about its statistical error where that is larger, and such scatter doesn't cancel. The statistical error is a chosen aim, which longer walks would lower."], "caution": "Some of these results are doubtful; see the notes after them.", "structure": {"cell": {"a": 4.28, "b": 9.634, "c": 12.196, "beta": 110.06}, "sites": [["As", "4e", 0.0988, 0.3074, 0.2342], ["As", "4e", 0.3759, 0.179, 0.0129], ["S", "4e", 0.0572, 0.706, 0.1224], ["S", "4e", 0.1669, 0.1027, 0.1516], ["S", "4e", 0.3868, 0.6222, 0.9006]], "relaxed_in": "r²SCAN+rVV10", "starting_structure": "a measured one from the Crystallography Open Database"}, "values": {"cohesive_energy_by_diffusion_Monte_Carlo_in_eV_per_atom": 3.05, "correction_by_diffusion_Monte_Carlo_to_the_cohesive_energy_in_eV_per_atom": -0.19}, "notes_on_the_results": {"notes": ["Cohesive energy by diffusion Monte Carlo: 3.05 ± 0.08 eV per atom, from free atoms with the same pseudopotentials, without zero-point motion.", "r²SCAN+rVV10 itself gives 3.24 eV per atom, so the correction by diffusion Monte Carlo is −0.19 ± 0.08.", "The walks were in supercells of 20 and 60 atoms at a time step of 0.025 Ha⁻¹, and in the smaller at 0.05 too. Their cohesive energies were first corrected in LDA, by −0.460 and +0.001 eV per atom for their k-points, and by −0.287 and −0.096 for their size, after Kwee, Zhang and Krakauer (2008). The extrapolation to an endless crystal then changes the larger's by +0.047, and that to no time step by −0.019. The walks' statistics alone give an error of 0.022. In our tests this set-up bound solid S, Se, Br and I too weakly, by up to about 0.15 eV per atom once spin–orbit coupling was allowed for, so the cohesive energy of As₂S₃ may be too low by as much."], "on_the_method": {"caveats": ["The walks' statistics alone give an error of 0.022. In our tests this set-up bound solid S, Se, Br and I too weakly, by up to about 0.15 eV per atom once spin–orbit coupling was allowed for, so the cohesive energy of As₂S₃ may be too low by as much."], "uncertainty_of_the_calculation": {"cohesive energy": "0.08 eV per atom"}}}, "run_times": {"this_calculation": ["Quantum ESPRESSO, LDA ground states without and with the KZK finite-size correction (20 atoms, 24 k-points, 110 Ry cutoff): 2.6 min on 16 vCPUs (AMD EPYC)."]}}